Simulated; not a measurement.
{"formula": "Ba2Cu4USe6", "space_group": "P2_1/c", "property": "effective masses", "method": {"name": "r²SCAN without spin–orbit coupling or phonons, as the bare bands' conductivity masses, averaged over each edge's carriers at 300 K", "program": "The DFT code and BoltzTraP2 26.3.1"}, "notes": ["A carrier's mass is the harmonic mean over directions.", "The distance to the next band is the least at one k-point, among the states within 0.1 eV of the edge.", "A density-of-states mass is that of one band with both spins which would hold as many carriers.", "The moments are held in their order, which a real crystal may have lost at 300 K. Another order, even of nearly the same energy, can halve or double a heavy mass.", "In reality an actinide's 5f bands are much changed by spin–orbit coupling and by correlation, which are left out, so the figures for any edge that is made of them are only a rough guide.", "Coordinates of k are in the reciprocal axes of the conventional cell.", "The remaining notes are on the crystal's structure and ground state.", "A partly filled 5f shell has several states in r²SCAN, and a calculation can end in one that is up to 0.1 eV per atom above the lowest, with another gap and another ranking of the magnetic orders.", "The ground state's moments on uranium are the spins alone, without the orbital moments that spin–orbit coupling brings. The real moments on uranium, and their order, may be quite different, or they may vanish.", "r²SCAN puts the filled 5f levels of uranium too high and the empty ones too low, so the real gap may be much wider than r²SCAN's.", "r²SCAN can choose the wrong magnetic order, or give one to a crystal that really has none."], "caution": "Some of these results are doubtful; see the notes after them.", "values": {"electron_mass_mₑ": 3.5, "electron_masses_by_direction_mₑ": {"along b": 2.6, "at 6° from the normal to the bc plane": 3.3, "at 6° from c": 5.6}, "electron_density_of_states_mass_mₑ": 2.9, "effective_density_of_conduction_states_at_300_K_per_cm3": 1.2e+20, "conduction_bottom_at": "near k = (0.5, 0.43, 0)", "distance_to_the_next_conduction_band_of_its_spin_eV": 0.0, "distance_to_the_conduction_bottom_of_the_other_spin_eV": 0.56, "hole_mass_mₑ": 2.8, "hole_masses_by_direction_mₑ": {"along b": 1.3, "at 4° from [10−1]": 5.2, "at 8° from [101]": 7.4}, "hole_density_of_states_mass_mₑ": 2.0, "effective_density_of_valence_states_at_300_K_per_cm3": 7e+19, "valence_top_at": "Γ", "distance_to_the_next_valence_band_of_its_spin_eV": 0.01, "distance_to_the_valence_top_of_the_other_spin_eV": 0.34}, "structure": {"cell": {"a": 7.297, "b": 9.875, "c": 8.976, "beta": 107.79}, "sites": [["Ba", "4e", 0.482, 0.2345, 0.3739], ["Cu", "4e", 0.0036, 0.5002, 0.8605], ["Cu", "4e", 0.07, 0.7473, 0.2669], ["U", "2a", 0, 0, 0], ["Se", "4e", 0.1055, 0.2159, 0.5276], ["Se", "4e", 0.2841, 0.5533, 0.3499], ["Se", "4e", 0.2885, 0.5618, 0.7917]], "relaxed_in": "r²SCAN", "starting_structure": "a calculated one from the Materials Project"}, "ground_state": {"method": "r²SCAN", "program": "dft", "energy_above_hull_meV_per_atom": 0, "magnetic_order": "ferromagnetic", "kind_of_order_is_decided_in_this_method": false}, "notes_on_the_results": {"notes": ["The gap of these bands, 0.66 eV, is well under HSE06's, 1.94, so their edges may be other states than the real ones, or have other shapes.", "The remaining notes are on the crystal's structure and ground state.", "The magnetic order is undecided, since the lowest states are too close to rank with confidence.", "The gap depends on the order: in r²SCAN and on the same k-points, another state, with opposed spins and no net moment, has a gap that is 0.12 eV wider."], "on_the_method": {"known_error": "We have no test on magnets or on bands as narrow as its electrons', whose masses depend strongly on the functional, and whose real carriers often hop as small polarons."}}, "run_times": {"this_property": ["r²SCAN single point with band energies, 7 runs (26 atoms, 72 k-points, spin-polarised): from 2.0 min (bands at 32 k-points) to 4.1 min (bands at 259 k-points) on 16 vCPUs (AMD EPYC), summing to 24 min.", "BoltzTraP2, band interpolation and Boltzmann transport (26 atoms, 14 bands, 475 irreducible k-points): 7 s on 4 vCPUs (AMD EPYC).", "Together these used 6.4 vCPU-hours."]}}